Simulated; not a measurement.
{"formula": "MgMoO4", "space_group": "P2/c", "property": "electronic permittivity and Born charges", "method": {"name": "HSE06 perturbation theory, with the ions held, on the structure from r²SCAN", "program": "dft", "known_error": "In our tests of HSE06 on 19 crystals without moments, the electronic permittivity was typically 2% from the measured one, and at worst 35% too low."}, "notes": ["The indices and the reflectance, at normal incidence, hold well below the gap and above the vibrations, and the polarisability is by Clausius and Mossotti's relation. A single permittivity is a mean over directions, and the single index and the reflectance follow from the mean electronic permittivity. The principal indices are listed lowest first, and the birefringence is their spread.", "Tensors have x along a and y in the plane of a and b, and a Born tensor is that of the atom at its site's listed position, with a row for each direction of the field. An element's sites are numbered in the structure's order.", "The structure's stability wasn't tested in HSE06.", "The remaining notes are on the crystal's structure and ground state.", "The gap in r²SCAN is typically 20 to 30% too narrow, by our tests."], "caution": "The crystal's structure or ground state is in some doubt; see the notes after the results.", "values": {"electronic_permittivity": 4.24, "refractive_index": 2.06, "principal_refractive_indices": [1.962, 2.017, 2.193], "birefringence": 0.231, "reflectance_below_the_gap": 0.12, "electronic_polarisability_Å3_per_formula_unit": 8.1, "electronic_permittivity_tensor": [[3.85, 0, 0.02], [0, 4.07, 0], [0.02, 0, 4.81]], "born_charges_e": [{"site": "Mg", "mean": 2.7, "tensor": [[3.23, 0, 0.08], [0, 2.47, 0], [0.01, 0, 2.41]]}, {"site": "Mo", "mean": 5.72, "tensor": [[4.43, 0, 0.09], [0, 5.42, 0], [0.11, 0, 7.3]]}, {"site": "O1", "mean": -2.03, "tensor": [[-2.22, -1.05, -0.72], [-1.3, -2.2, -0.76], [-0.89, -0.53, -1.68]]}, {"site": "O2", "mean": -2.18, "tensor": [[-1.61, -0.17, 0.63], [-0.08, -1.75, -0.81], [0.83, -0.97, -3.18]]}]}, "measured": ["Measured on MgMoO4 (C2/m): refractive index 1.82 (powder, at 589 nm, least principal value, grain immersion in white light).", "Measured on MgMoO4 (C2/m): refractive index 1.83 (powder, at 589 nm, middle principal value, grain immersion in white light)."], "structure": {"cell": {"a": 4.69, "b": 5.701, "c": 4.884, "beta": 89.97}, "sites": [["Mg", "2e", 0, 0.1768, 0.25], ["Mo", "2f", 0.5, 0.6895, 0.25], ["O", "4g", 0.2438, 0.1217, 0.5975], ["O", "4g", 0.2836, 0.3932, 0.0592]], "relaxed_in": "r²SCAN", "starting_structure": "a calculated one from the Materials Cloud three-dimensional crystals database, as copied in the data set Massive Atomic Diversity"}, "ground_state": {"method": "r²SCAN", "program": "dft", "energy_above_hull_meV_per_atom": 6, "magnetic_order": "none"}, "notes_on_the_results": {"notes": ["The remaining notes are on the crystal's structure and ground state.", "The crystal lies 6 meV per atom above another structure of this formula, a measured one (COD 2300504) in space group C2/m."]}, "run_times": {"this_property": ["HSE06 single point (12 atoms, 36 k-points): 32 s on 16 vCPUs (AMD EPYC).", "HSE06 DFPT permittivity and Born charges with their ground state (12 atoms, 36 k-points): 1.9 min on 16 vCPUs (AMD EPYC).", "Together these used 39 vCPU-minutes."]}}